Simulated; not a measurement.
{"formula": "CrNiP", "space_group": "Pnma", "property": "surface energy and work function", "of": {"face": "(0 0 1)", "termination": "Cr, with P at 0.30 Å beneath it as cut"}, "method": {"name": "r²SCAN on a slab", "program": "dft", "known_error": "In our r²SCAN tests on four faces of Fe and Ni, work functions were 0.25 to 1.0 eV too low, and Fe's mean surface energy matched measurement; other magnets' are untested."}, "notes": ["The slab was started in the crystal's magnetic order, and no other was tried at the face.", "The surface stress is rough: in our test on one face of a metal, it went from 0.8 to 1.9 N/m with the mesh and the thickness.", "The moments are sizes, for each element's outermost atoms, however deep those lie. Each is within a sphere whose radius is about 0.4 of its atom's shortest bond, so a change in that bond at the face changes the value by that alone.", "The cut breaks 28.7 Cr–Ni (2.72 to 2.74 Å), 19.1 Cr–P (2.56 Å) and 9.6 Ni–P (2.22 Å) bonds per nm², for the two new faces together.", "The slab is bare and stoichiometric. A learned potential (PET-OMat) chose its cut and starting positions, from which r²SCAN relaxed it. A reconstruction may have been missed, and no other thickness was tried.", "The remaining notes are on the crystal's structure and ground state.", "r²SCAN can give a metal moments that are too large, or that the real one lacks, and can choose the wrong order.", "r²SCAN's large moments on Cr made several metals' volumes over 5% too large in our tests."], "structure": {"cell": {"a": 5.942, "b": 3.519, "c": 6.795}, "sites": [["Cr", "4c", 0.0319, 0.25, 0.1711], ["Ni", "4c", 0.138, 0.25, 0.5629], ["P", "4c", 0.2581, 0.25, 0.8729]], "relaxed_in": "r²SCAN", "starting_structure": "a calculated one from the Materials Project", "slab": {"atoms": 24, "thickness_A": 13.6, "surface_cell": {"a": 3.52, "b": 5.94, "gamma": 90.0}}}, "values": {"surface_energy_J_per_m2": 1.88, "work_function_eV": 4.25, "tensile_surface_stress_averaged_over_directions_N_per_m": 1.3, "outer_atoms_move_out_from_slab_middle_A": {"Cr": -0.03}, "moment_within_spheres_of_topmost_atoms_μB": {"Cr": 3.34}, "their_moment_within_spheres_in_the_crystal_μB": {"Cr": 2.83}}, "ground_state": {"method": "r²SCAN", "program": "dft", "energy_above_hull_meV_per_atom": 0, "magnetic_order": "ferromagnetic"}, "run_times": {"this_property": ["The learned potential PET-OMat, first guess at the structure, which DFT may not use (12 atoms): 14 s on 4 vCPUs (AMD EPYC).", "The learned potential PET-OMat, screening and relaxations of candidate slabs, 3 runs (at most 96 atoms): from 40 s (1 face) to 3.8 min (13 faces) on 16 vCPUs, summing to 5.5 min.", "r²SCAN relaxation in a fixed cell, 3 runs (spin-polarised, cell with vacuum, 5 steps): from 66 s (24 atoms, 66 k-points) to 2.4 min (60 atoms, 24 k-points) on 16 vCPUs (AMD EPYC), summing to 5.1 min.", "r²SCAN single point, 6 runs (spin-polarised): from 37 s (12 atoms, 1,408 k-points) to 2.8 min (60 atoms, 48 k-points, cell with vacuum) on 16 vCPUs (AMD EPYC), summing to 8.2 min.", "Together these used 5.0 vCPU-hours.", "These runs were for 3 cuts of its faces together."]}}